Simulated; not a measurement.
{"formula": "LiYMgCl6", "space_group": "P-31c", "property": "effective masses", "method": {"name": "r²SCAN without spin–orbit coupling or phonons, as the bare bands' conductivity masses, averaged over each edge's carriers at 300 K", "program": "The DFT code and BoltzTraP2 26.3.1", "known_error": "In our tests against HSE06 with spin–orbit coupling, r²SCAN's mean masses were 8% off for the electrons of 12 semiconductors and 13% off for the holes of nine, which were mostly too light."}, "notes": ["A carrier's mass is the harmonic mean over directions.", "The distance to the next band is the least at one k-point, among the states within 0.1 eV of the edge.", "Coordinates of k are in the reciprocal axes of the conventional cell.", "The remaining notes are on the crystal's structure and ground state.", "The gap of a halide in r²SCAN is typically 25 to 35% too narrow, by our tests."], "values": {"electron_mass_mₑ": 2.8, "electron_masses_by_direction_mₑ": {"in the ab plane": 2.0, "along c": 10}, "electron_density_of_states_mass_mₑ": 9.4, "effective_density_of_conduction_states_at_300_K_per_cm3": 7.3e+20, "conduction_bottom_at": "near k = (0.67, −0.33, 0.17)", "distance_to_the_next_conduction_band_eV": 0.0, "hole_mass_mₑ": 2.1, "hole_masses_by_direction_mₑ": {"in the ab plane": 8.3, "along c": 0.86}, "hole_density_of_states_mass_mₑ": 3.5, "effective_density_of_valence_states_at_300_K_per_cm3": 1.6e+20, "valence_top_at": "Γ", "distance_to_the_next_valence_band_eV": 0.04}, "structure": {"cell": {"a": 6.502, "c": 11.702}, "sites": [["Li", "2b", 0, 0, 0], ["Y", "2c", "1/3", "2/3", 0.25], ["Mg", "2d", "2/3", "1/3", 0.25], ["Cl", "12i", 0.0156, 0.35, 0.6274]], "relaxed_in": "r²SCAN", "starting_structure": "a calculated one from the Alexandria database"}, "ground_state": {"method": "r²SCAN", "program": "dft", "energy_above_hull_meV_per_atom": 20, "magnetic_order": "none"}, "run_times": {"this_property": ["r²SCAN single point with band energies, 2 runs (18 atoms, 32 k-points): 10 s (bands at 1 k-point) and 19 s (bands at 24 k-points) on 4 vCPUs (Intel Xeon).", "r²SCAN single point with band energies, 4 runs (18 atoms, 32 k-points): from 12 s (bands at 154 k-points) to 35 s (bands at 320 k-points) on 16 vCPUs (Intel Xeon), summing to 1.7 min.", "BoltzTraP2, band interpolation and Boltzmann transport (18 atoms, 16 bands, 299 irreducible k-points): 5 s on 4 vCPUs (AMD EPYC).", "Together these used 30 vCPU-minutes."]}}